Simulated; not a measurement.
{"material": "amorphous Sc₀.₉Ta₀.₁O₁.₆ on InGaAs₂", "family": "amorphous insulators on silicon, germanium and other cubic channels", "design": {"channel": "InGaAs2", "host": "Sc", "guest": "Ta", "share": 0.1, "nitrogen": 0}, "what": "one periodic stack of amorphous Sc₀.₉Ta₀.₁O₁.₆ and InGaAs₂(001), with two interfaces", "formula": "Ga24In24Sc50Ta6As40O102", "method": "A stack is periodic, with two abrupt interfaces on InGaAs₂(001), and has no native oxide, interlayer, hydrogen or fixed charge. Both of the channel's faces end in Ga and In. The insulator has just enough extra anions to take the electrons of the faces' cut bonds. The channel is an unstrained, ordered cell of eight atoms, and not a random alloy. The insulator was melted and quenched between the faces by the learned potential PET-MAD, with every mass set to 25 u, under restraints that keep the channel whole, its back bonds free of anions, the anions apart and the film unpolarised. Then r²SCAN relaxed it for up to about eight steps at one k-point, with the channel's inner planes held, and lined up the two sides by the potentials at their atoms. The insulator's edges are medians over 6 cells of the glass alone, which PET-MAD quenched and r²SCAN relaxed. They are from PBE0 with 1/ε∞ of exact exchange, in one snapshot of PET-MAD's zero-point and 300 K vibrations. The channel's edges are HSE06's at r²SCAN's lattice, with the valence edge raised as spin–orbit coupling raises r²SCAN's. The code is our DFT code, but for the channel's lattice and spin–orbit shift and the glass's ε∞, which are VASP's.", "check_against_measurements": {"summary": "This method failed its check, against internal photoemission from one group on 12 channels and photoemission from seven groups on silicon. Between channels, a change in the insulator's conduction edge over the channel's valence edge was 0.68 eV off (root mean square), where 0.5 was allowed and predicting no change gives 0.70. A change of insulator was 0.69 eV off for electrons, against 0.64, and 0.87 for holes, against 0.92. Without silica, both were about twice as far off as predicting no change. Against internal photoemission, the conduction edges of insulators other than silica lay 0.5 eV too low on silicon, on average, and 0.5 eV too high on germanium. Barriers for holes were 0.7 eV too high on average, and Al₂O₃'s and HfO₂'s on silicon 0.9 to 2.3 eV too high. Nine of the alloy channels weren't compared, SiGe among them. The channel's gap, which the barrier for electrons subtracts, is unchecked, as are the density, the permittivity and the bonds.", "properties": {}}, "caveats": ["The potential feels no long-range field, and it sets where the ions near the interface end up, and so the interface's dipole. Melting eight pairs again in r²SCAN moved their mean barriers by up to 0.7 eV, and the standard errors leave that out.", "A stack has a gap if r²SCAN gives it over 0.3 eV at its one k-point. The others are averaged in, and the mean is unsound if they are the majority.", "By our own rule, a cell is partly crystallised if its cations' strongest Bragg peak is over half a perfect crystal's. Glassy ones have 0.15 to 0.4 of it, and some lie between.", "The hybrid's gaps of these glasses can miss those of real films by about 2 eV either way. Silica's is 9.9 eV against a measured 8.9 (Afanas'ev and Stesmans, 2000)."], "this_stack": {"electron_barrier_ev": 2.413, "hole_barrier_ev": 2.82, "r2scan_gap_at_one_k_point_ev": 1.431}, "mean_of_all_stacks": {"electron_barrier_ev": 2.668, "hole_barrier_ev": 2.565, "percent_with_a_gap": 100.0}, "partly_crystallised": false, "strongest_bragg_peak_of_the_cations": 0.157, "mean_atom_of_the_channel_faces": {"bonds_to_insulator_anions": 2.188, "bonds_to_insulator_cations": 0.25, "bonds_along_the_face": 0.0, "share_with_under_four_bonds": 0.0}, "largest_force_left_ev_angstrom": 0.092, "quench_ps": 13.8, "structure_from_learned_potential": {"lattice_angstrom": [[11.782, 0.0, 0.0], [0.0, 11.782, 0.0], [0.0, 0.0, 32.448]], "sites_fractional": [["Ga", 0.0012, 0.0094, 0.4502], ["In", 0.2941, 0.292, 0.4584], ["Ga", 0.0251, 0.5169, 0.4663], ["In", 0.2407, 0.7514, 0.4771], ["Ga", 0.5349, 0.0118, 0.4542], ["In", 0.7314, 0.2311, 0.4517], ["Ga", 0.5055, 0.5023, 0.4616], ["In", 0.7967, 0.7963, 0.4507], ["As", 0.1282, 0.3871, 0.4141], ["As", 0.3924, 0.1289, 0.4138], ["As", 0.125, 0.8714, 0.4141], ["As", 0.3835, 0.6385, 0.4196], ["As", 0.6155, 0.3821, 0.4107], ["As", 0.8934, 0.1412, 0.4067], ["As", 0.6262, 0.8768, 0.4079], ["As", 0.8991, 0.6288, 0.412], ["Ga", 0.0097, 0.2625, 0.3635], ["In", 0.2523, 0.0019, 0.3664], ["Ga", 0.0076, 0.7546, 0.3647], ["In", 0.2588, 0.5125, 0.3664], ["Ga", 0.5016, 0.253, 0.3644], ["In", 0.759, 0.0085, 0.3624], ["Ga", 0.4985, 0.7496, 0.3661], ["In", 0.756, 0.5068, 0.3656], ["As", 0.1151, 0.125, 0.3177], ["As", 0.385, 0.375, 0.3177], ["As", 0.1151, 0.625, 0.3177], ["As", 0.385, 0.875, 0.3177], ["As", 0.6151, 0.125, 0.3177], ["As", 0.885, 0.375, 0.3177], ["As", 0.6151, 0.625, 0.3177], ["As", 0.885, 0.875, 0.3177], ["Ga", 0.0, 0.0, 0.2723], ["In", 0.25, 0.25, 0.2723], ["Ga", 0.0, 0.5, 0.2723], ["In", 0.25, 0.75, 0.2723], ["Ga", 0.5, 0.0, 0.2723], ["In", 0.75, 0.25, 0.2723], ["Ga", 0.5, 0.5, 0.2723], ["In", 0.75, 0.75, 0.2723], ["As", 0.1151, 0.375, 0.2269], ["As", 0.385, 0.125, 0.2269], ["As", 0.1151, 0.875, 0.2269], ["As", 0.385, 0.625, 0.2269], ["As", 0.6151, 0.375, 0.2269], ["As", 0.885, 0.125, 0.2269], ["As", 0.6151, 0.875, 0.2269], ["As", 0.885, 0.625, 0.2269], ["Ga", 0.0, 0.25, 0.1815], ["In", 0.25, 0.0, 0.1815], ["Ga", 0.0, 0.75, 0.1815], ["In", 0.25, 0.5, 0.1815], ["Ga", 0.5, 0.25, 0.1815], ["In", 0.75, 0.0, 0.1815], ["Ga", 0.5, 0.75, 0.1815], ["In", 0.75, 0.5, 0.1815], ["As", 0.1151, 0.125, 0.1362], ["As", 0.385, 0.375, 0.1362], ["As", 0.1151, 0.625, 0.1362], ["As", 0.385, 0.875, 0.1362], ["As", 0.6151, 0.125, 0.1362], ["As", 0.885, 0.375, 0.1362], ["As", 0.6151, 0.625, 0.1362], ["As", 0.885, 0.875, 0.1362], ["Ga", 0.002, 0.0, 0.0912], ["In", 0.2483, 0.2496, 0.0891], ["Ga", 0.999, 0.5019, 0.0886], ["In", 0.2488, 0.7524, 0.0888], ["Ga", 0.5014, 0.9933, 0.0898], ["In", 0.7456, 0.2527, 0.0888], ["Ga", 0.5026, 0.4943, 0.0907], ["In", 0.7522, 0.7466, 0.0894], ["As", 0.1135, 0.3762, 0.0416], ["As", 0.3834, 0.1159, 0.0441], ["As", 0.1193, 0.8894, 0.0424], ["As", 0.3835, 0.6138, 0.0465], ["As", 0.6165, 0.3794, 0.0412], ["As", 0.8798, 0.1161, 0.046], ["As", 0.6127, 0.8647, 0.0411], ["As", 0.8855, 0.6266, 0.041], ["Ga", 0.9674, 0.2647, 0.0038], ["In", 0.2402, 0.026, 0.9906], ["Ga", 0.9989, 0.7645, 0.9993], ["In", 0.2764, 0.4711, 0.9963], ["Ga", 0.4917, 0.2487, 0.0019], ["In", 0.7701, 0.9702, 0.9995], ["Ga", 0.5169, 0.7125, 0.9995], ["In", 0.7475, 0.5123, 0.9908], ["Sc", 0.4048, 0.2791, 0.9199], ["O", 0.4979, 0.4138, 0.9132], ["O", 0.6342, 0.5559, 0.8765], ["O", 0.1935, 0.4698, 0.7274], ["Sc", 0.2581, 0.5958, 0.587], ["O", 0.6282, 0.6994, 0.5765], ["O", 0.0234, 0.8458, 0.5535], ["O", 0.3398, 0.9445, 0.6664], ["Sc", 0.9062, 0.9525, 0.5324], ["Ta", 0.0764, 0.1072, 0.628], ["O", 0.4268, 0.6222, 0.864], ["O", 0.8495, 0.0131, 0.858], ["O", 0.0512, 0.5255, 0.6689], ["O", 0.8828, 0.5492, 0.5074], ["O", 0.7688, 0.2222, 0.8078], ["Sc", 0.3805, 0.7086, 0.7497], ["Sc", 0.3506, 0.9422, 0.797], ["Sc", 0.9974, 0.4647, 0.8329], ["Sc", 0.1879, 0.887, 0.6978], ["Sc", 0.3893, 0.8972, 0.5412], ["O", 0.0941, 0.6507, 0.5872], ["Sc", 0.0075, 0.4506, 0.726], ["Sc", 0.5533, 0.5965, 0.822], ["O", 0.5517, 0.2426, 0.5609], ["O", 0.1738, 0.5216, 0.8304], ["O", 0.8104, 0.5056, 0.9265], ["Sc", 0.7035, 0.7062, 0.6328], ["O", 0.4338, 0.74, 0.9521], ["Sc", 0.7364, 0.6357, 0.5339], ["O", 0.2678, 0.9692, 0.7444], ["O", 0.7449, 0.2537, 0.8941], ["Sc", 0.6302, 0.1036, 0.7968], ["O", 0.5845, 0.5871, 0.5019], ["O", 0.4713, 0.8538, 0.7399], ["O", 0.8653, 0.95, 0.4705], ["Sc", 0.2126, 0.5933, 0.6844], ["Sc", 0.0971, 0.8317, 0.6103], ["O", 0.3676, 0.072, 0.5515], ["Ta", 0.1153, 0.2521, 0.9062], ["Sc", 0.1198, 0.5705, 0.9195], ["O", 0.6466, 0.3551, 0.6529], ["O", 0.4562, 0.0816, 0.785], ["O", 0.025, 0.869, 0.7304], ["Sc", 0.7196, 0.4785, 0.6888], ["O", 0.9689, 0.3294, 0.8718], ["Sc", 0.1756, 0.0051, 0.8916], ["O", 0.289, 0.0334, 0.8446], ["O", 0.6233, 0.1192, 0.4825], ["O", 0.5899, 0.0246, 0.6993], ["O", 0.0594, 0.953, 0.6575], ["O", 0.7272, 0.0403, 0.5681], ["O", 0.7398, 0.0165, 0.9383], ["O", 0.695, 0.1332, 0.6423], ["O", 0.8299, 0.7841, 0.8809], ["O", 0.8285, 0.7733, 0.5148], ["Sc", 0.7433, 0.3767, 0.7764], ["Sc", 0.2761, 0.6612, 0.8398], ["Sc", 0.3551, 0.0769, 0.6153], ["O", 0.5784, 0.8154, 0.6622], ["O", 0.2906, 0.5637, 0.9413], ["O", 0.4946, 0.4593, 0.5851], ["Ta", 0.0477, 0.7471, 0.7659], ["O", 0.9177, 0.7725, 0.8028], ["Sc", 0.614, 0.374, 0.8712], ["O", 0.8462, 0.3546, 0.9874], ["Sc", 0.636, 0.1141, 0.9042], ["O", 0.2531, 0.9194, 0.9401], ["O", 0.6804, 0.5318, 0.7485], ["O", 0.5124, 0.9396, 0.505], ["Sc", 0.1922, 0.0717, 0.5347], ["O", 0.4185, 0.3938, 0.4902], ["O", 0.8616, 0.657, 0.5827], ["O", 0.4106, 0.6601, 0.61], ["O", 0.0498, 0.3791, 0.7825], ["O", 0.6789, 0.7207, 0.8111], ["Sc", 0.5703, 0.0808, 0.542], ["O", 0.3646, 0.3248, 0.9788], ["Ta", 0.8726, 0.4043, 0.5377], ["Sc", 0.4096, 0.7841, 0.6521], ["O", 0.0394, 0.9023, 0.894], ["Sc", 0.6398, 0.3607, 0.5908], ["O", 0.0618, 0.1354, 0.8698], ["O", 0.1912, 0.7131, 0.8896], ["O", 0.4226, 0.5598, 0.7775], ["O", 0.2812, 0.4884, 0.6415], ["O", 0.9422, 0.04, 0.5866], ["O", 0.103, 0.6869, 0.9664], ["O", 0.1922, 0.0009, 0.5966], ["Sc", 0.2662, 0.7512, 0.9442], ["O", 0.7357, 0.4735, 0.5593], ["O", 0.8117, 0.28, 0.5815], ["O", 0.9888, 0.2244, 0.9476], ["O", 0.2202, 0.7608, 0.6485], ["O", 0.6107, 0.5875, 0.6608], ["O", 0.2669, 0.2686, 0.8786], ["O", 0.9788, 0.445, 0.5867], ["Sc", 0.9823, 0.6925, 0.5352], ["Sc", 0.4922, 0.6188, 0.5547], ["Sc", 0.4817, 0.399, 0.7579], ["O", 0.8115, 0.305, 0.5008], ["Sc", 0.6304, 0.9671, 0.6366], ["O", 0.1953, 0.1355, 0.9385], ["O", 0.5067, 0.2232, 0.8662], ["O", 0.3864, 0.6488, 0.6913], ["Sc", 0.4865, 0.5848, 0.9197], ["O", 0.9759, 0.6076, 0.7517], ["O", 0.6134, 0.2793, 0.7439], ["Sc", 0.4166, 0.0224, 0.7141], ["O", 0.0994, 0.1987, 0.58], ["O", 0.3424, 0.2561, 0.6068], ["Sc", 0.8817, 0.1752, 0.8504], ["O", 0.3602, 0.7776, 0.8065], ["O", 0.6288, 0.0166, 0.8512], ["O", 0.7849, 0.773, 0.7222], ["O", 0.0412, 0.05, 0.5038], ["O", 0.9852, 0.5994, 0.8769], ["Sc", 0.7985, 0.6078, 0.8762], ["O", 0.8471, 0.3962, 0.7256], ["O", 0.5876, 0.4185, 0.8125], ["O", 0.3459, 0.7093, 0.5363], ["O", 0.4937, 0.9673, 0.5989], ["O", 0.262, 0.4534, 0.5572], ["O", 0.4413, 0.3901, 0.6953], ["Sc", 0.2171, 0.4194, 0.784], ["O", 0.7784, 0.8806, 0.6422], ["Sc", 0.7456, 0.8882, 0.8298], ["O", 0.9825, 0.7415, 0.6474], ["O", 0.8319, 0.5097, 0.8196], ["O", 0.1986, 0.7247, 0.7341], ["O", 0.3524, 0.3131, 0.7872], ["O", 0.6049, 0.6077, 0.9705], ["Sc", 0.6366, 0.873, 0.7253], ["O", 0.9344, 0.1644, 0.6487], ["Sc", 0.7913, 0.6537, 0.7699], ["O", 0.2432, 0.2442, 0.5184], ["Sc", 0.0172, 0.7645, 0.8603], ["Sc", 0.1342, 0.3463, 0.5519], ["O", 0.5268, 0.1798, 0.9501], ["O", 0.8267, 0.5716, 0.6549], ["O", 0.0997, 0.6408, 0.492], ["Sc", 0.8756, 0.9234, 0.9125], ["O", 0.2505, 0.9134, 0.509], ["O", 0.0264, 0.3947, 0.5086], ["Sc", 0.3704, 0.1877, 0.8299], ["Sc", 0.867, 0.3462, 0.9261], ["Sc", 0.3964, 0.3296, 0.5526], ["O", 0.7006, 0.9621, 0.7759], ["Ta", 0.962, 0.5814, 0.6228], ["Sc", 0.3099, 0.3058, 0.6626], ["O", 0.1132, 0.4046, 0.9279], ["O", 0.1818, 0.1794, 0.6621], ["Ta", 0.8199, 0.1373, 0.6053], ["O", 0.8967, 0.8609, 0.9724], ["Sc", 0.9031, 0.8519, 0.6815], ["Sc", 0.4593, 0.5214, 0.6505], ["O", 0.4223, 0.1638, 0.6758], ["O", 0.1349, 0.7664, 0.8139], ["Sc", 0.5858, 0.2206, 0.6856]]}, "structure_after_r2scan": {"lattice_angstrom": [[11.782, 0.0, 0.0], [0.0, 11.782, 0.0], [0.0, 0.0, 32.448]], "sites_fractional": [["Ga", 1.0, 0.007, 0.4459], ["In", 0.2896, 0.289, 0.4565], ["Ga", 0.0172, 0.512, 0.465], ["In", 0.2349, 0.7479, 0.4776], ["Ga", 0.53, 0.0044, 0.4524], ["In", 0.7273, 0.2288, 0.4497], ["Ga", 0.4982, 0.5027, 0.4614], ["In", 0.7947, 0.7886, 0.4492], ["As", 0.1243, 0.3839, 0.4132], ["As", 0.3901, 0.1264, 0.4127], ["As", 0.1241, 0.8659, 0.4129], ["As", 0.3801, 0.6391, 0.4189], ["As", 0.6105, 0.3817, 0.4105], ["As", 0.891, 0.1422, 0.4051], ["As", 0.6238, 0.8703, 0.4073], ["As", 0.8978, 0.6244, 0.4104], ["Ga", 0.0098, 0.2622, 0.3628], ["In", 0.2506, 0.9995, 0.3662], ["Ga", 0.0063, 0.7524, 0.3639], ["In", 0.2573, 0.5109, 0.3666], ["Ga", 0.5002, 0.2517, 0.3642], ["In", 0.7563, 0.0056, 0.3628], ["Ga", 0.4956, 0.7467, 0.3655], ["In", 0.753, 0.5035, 0.3655], ["As", 0.1151, 0.125, 0.3177], ["As", 0.385, 0.375, 0.3177], ["As", 0.1151, 0.625, 0.3177], ["As", 0.385, 0.875, 0.3177], ["As", 0.6151, 0.125, 0.3177], ["As", 0.885, 0.375, 0.3177], ["As", 0.6151, 0.625, 0.3177], ["As", 0.885, 0.875, 0.3177], ["Ga", 0.0, 0.0, 0.2723], ["In", 0.25, 0.25, 0.2723], ["Ga", 0.0, 0.5, 0.2723], ["In", 0.25, 0.75, 0.2723], ["Ga", 0.5, 0.0, 0.2723], ["In", 0.75, 0.25, 0.2723], ["Ga", 0.5, 0.5, 0.2723], ["In", 0.75, 0.75, 0.2723], ["As", 0.1151, 0.375, 0.2269], ["As", 0.385, 0.125, 0.2269], ["As", 0.1151, 0.875, 0.2269], ["As", 0.385, 0.625, 0.2269], ["As", 0.6151, 0.375, 0.2269], ["As", 0.885, 0.125, 0.2269], ["As", 0.6151, 0.875, 0.2269], ["As", 0.885, 0.625, 0.2269], ["Ga", 0.0, 0.25, 0.1815], ["In", 0.25, 0.0, 0.1815], ["Ga", 0.0, 0.75, 0.1815], ["In", 0.25, 0.5, 0.1815], ["Ga", 0.5, 0.25, 0.1815], ["In", 0.75, 0.0, 0.1815], ["Ga", 0.5, 0.75, 0.1815], ["In", 0.75, 0.5, 0.1815], ["As", 0.1151, 0.125, 0.1362], ["As", 0.385, 0.375, 0.1362], ["As", 0.1151, 0.625, 0.1362], ["As", 0.385, 0.875, 0.1362], ["As", 0.6151, 0.125, 0.1362], ["As", 0.885, 0.375, 0.1362], ["As", 0.6151, 0.625, 0.1362], ["As", 0.885, 0.875, 0.1362], ["Ga", 0.0015, 0.9999, 0.0913], ["In", 0.2479, 0.2495, 0.089], ["Ga", 0.9983, 0.5014, 0.0884], ["In", 0.2483, 0.7528, 0.0887], ["Ga", 0.501, 0.9929, 0.0895], ["In", 0.7445, 0.2536, 0.0888], ["Ga", 0.5021, 0.4946, 0.0903], ["In", 0.75, 0.7476, 0.089], ["As", 0.1106, 0.3735, 0.0412], ["As", 0.3807, 0.1132, 0.0438], ["As", 0.1176, 0.8887, 0.0421], ["As", 0.3812, 0.6129, 0.0459], ["As", 0.6139, 0.378, 0.0404], ["As", 0.8782, 0.1151, 0.0464], ["As", 0.6079, 0.8619, 0.04], ["As", 0.8825, 0.6246, 0.0411], ["Ga", 0.9642, 0.2609, 0.0032], ["In", 0.2379, 0.0231, 0.9898], ["Ga", 0.9944, 0.764, 0.9999], ["In", 0.2725, 0.47, 0.9968], ["Ga", 0.4861, 0.2473, 0.0014], ["In", 0.7688, 0.9683, 0.0005], ["Ga", 0.5132, 0.7071, 0.9974], ["In", 0.7455, 0.5098, 0.99], ["Sc", 0.3942, 0.2721, 0.9196], ["O", 0.4873, 0.4063, 0.9108], ["O", 0.6253, 0.5467, 0.8752], ["O", 0.1793, 0.4787, 0.7283], ["Sc", 0.2455, 0.5888, 0.5853], ["O", 0.6199, 0.6938, 0.5782], ["O", 0.0262, 0.8348, 0.551], ["O", 0.3166, 0.9479, 0.6692], ["Sc", 0.9162, 0.9403, 0.5269], ["Ta", 0.0616, 0.1001, 0.6245], ["O", 0.4192, 0.6181, 0.8629], ["O", 0.84, 0.0081, 0.8573], ["O", 0.0362, 0.5199, 0.6686], ["O", 0.8722, 0.5444, 0.5061], ["O", 0.7473, 0.2165, 0.8081], ["Sc", 0.3634, 0.7066, 0.7488], ["Sc", 0.3398, 0.9371, 0.7969], ["Sc", 0.988, 0.459, 0.8332], ["Sc", 0.1701, 0.8889, 0.6988], ["Sc", 0.3851, 0.8899, 0.5423], ["O", 0.0817, 0.6406, 0.5878], ["Sc", 0.9947, 0.4524, 0.7265], ["Sc", 0.5444, 0.589, 0.8207], ["O", 0.5373, 0.25, 0.556], ["O", 0.1638, 0.5157, 0.83], ["O", 0.803, 0.4999, 0.925], ["Sc", 0.6858, 0.6987, 0.6362], ["O", 0.4266, 0.7308, 0.9505], ["Sc", 0.7283, 0.6361, 0.5341], ["O", 0.2509, 0.9704, 0.7462], ["O", 0.7378, 0.2466, 0.8939], ["Sc", 0.6148, 0.09, 0.8026], ["O", 0.5749, 0.5885, 0.5016], ["O", 0.4535, 0.8547, 0.7419], ["O", 0.8667, 0.942, 0.4657], ["Sc", 0.1951, 0.5966, 0.6832], ["Sc", 0.0816, 0.8214, 0.6106], ["O", 0.3696, 0.0663, 0.5537], ["Ta", 0.1058, 0.2449, 0.9058], ["Sc", 0.1074, 0.5664, 0.9202], ["O", 0.6327, 0.3425, 0.6498], ["O", 0.4455, 0.0793, 0.7846], ["O", 0.0067, 0.8706, 0.7296], ["Sc", 0.7003, 0.462, 0.6893], ["O", 0.9569, 0.3195, 0.8694], ["Sc", 0.1691, 0.9997, 0.8915], ["O", 0.2803, 0.0305, 0.8444], ["O", 0.6176, 0.1159, 0.479], ["O", 0.5694, 0.0181, 0.6986], ["O", 0.0392, 0.948, 0.6543], ["O", 0.6759, 0.0392, 0.5759], ["O", 0.7372, 0.0154, 0.9395], ["O", 0.6923, 0.118, 0.6481], ["O", 0.8229, 0.7793, 0.881], ["O", 0.8264, 0.7697, 0.5133], ["Sc", 0.7306, 0.3741, 0.7763], ["Sc", 0.2657, 0.6542, 0.8401], ["Sc", 0.3347, 0.069, 0.6172], ["O", 0.563, 0.807, 0.6642], ["O", 0.2763, 0.5566, 0.9405], ["O", 0.4778, 0.4602, 0.584], ["Ta", 0.0312, 0.749, 0.7656], ["O", 0.9019, 0.778, 0.8023], ["Sc", 0.6043, 0.3633, 0.8695], ["O", 0.8467, 0.354, 0.9866], ["Sc", 0.6284, 0.1067, 0.9065], ["O", 0.2471, 0.9139, 0.9397], ["O", 0.6667, 0.531, 0.749], ["O", 0.5035, 0.9377, 0.5039], ["Sc", 0.1899, 0.0648, 0.5329], ["O", 0.4083, 0.394, 0.4881], ["O", 0.8542, 0.6496, 0.5808], ["O", 0.3951, 0.6608, 0.6087], ["O", 0.0382, 0.3766, 0.7817], ["O", 0.6712, 0.7126, 0.8121], ["Sc", 0.5517, 0.0897, 0.5369], ["O", 0.3606, 0.3245, 0.9781], ["Ta", 0.8605, 0.3999, 0.5367], ["Sc", 0.3934, 0.7944, 0.6479], ["O", 0.0315, 0.8987, 0.8935], ["Sc", 0.6242, 0.3628, 0.5886], ["O", 0.0545, 0.1287, 0.8702], ["O", 0.1798, 0.7079, 0.8894], ["O", 0.4121, 0.5585, 0.7761], ["O", 0.2634, 0.4882, 0.6397], ["O", 0.9109, 0.0313, 0.5804], ["O", 0.0948, 0.6846, 0.9663], ["O", 0.1795, 0.9946, 0.5944], ["Sc", 0.2578, 0.7444, 0.9439], ["O", 0.7231, 0.4705, 0.5564], ["O", 0.7893, 0.2714, 0.5795], ["O", 0.9834, 0.2145, 0.9476], ["O", 0.2041, 0.7624, 0.6484], ["O", 0.5951, 0.5763, 0.6626], ["O", 0.2569, 0.2667, 0.8776], ["O", 0.963, 0.4346, 0.5861], ["Sc", 0.9768, 0.6806, 0.5349], ["Sc", 0.4829, 0.617, 0.555], ["Sc", 0.4683, 0.3993, 0.7554], ["O", 0.8061, 0.298, 0.4996], ["Sc", 0.6124, 0.9583, 0.6349], ["O", 0.1952, 0.1342, 0.938], ["O", 0.4981, 0.2141, 0.8647], ["O", 0.3682, 0.6509, 0.69], ["Sc", 0.4837, 0.5775, 0.9178], ["O", 0.9602, 0.6101, 0.7509], ["O", 0.6083, 0.2982, 0.7365], ["Sc", 0.3999, 0.0242, 0.7157], ["O", 0.0846, 0.1861, 0.5754], ["O", 0.328, 0.2524, 0.6044], ["Sc", 0.8643, 0.1717, 0.8501], ["O", 0.3417, 0.7727, 0.8061], ["O", 0.6184, 0.0032, 0.8547], ["O", 0.7673, 0.7678, 0.7203], ["O", 0.0431, 0.0411, 0.5001], ["O", 0.9744, 0.5952, 0.8758], ["Sc", 0.7887, 0.6025, 0.8749], ["O", 0.8353, 0.3976, 0.7262], ["O", 0.5747, 0.4114, 0.8111], ["O", 0.3359, 0.7035, 0.5342], ["O", 0.4521, 0.9263, 0.6052], ["O", 0.2456, 0.4477, 0.5547], ["O", 0.4197, 0.3928, 0.6937], ["Sc", 0.2049, 0.416, 0.783], ["O", 0.7597, 0.8724, 0.6413], ["Sc", 0.7408, 0.8774, 0.8296], ["O", 0.963, 0.7324, 0.6471], ["O", 0.8222, 0.5034, 0.8189], ["O", 0.181, 0.7291, 0.7327], ["O", 0.3413, 0.3099, 0.7851], ["O", 0.6018, 0.603, 0.9688], ["Sc", 0.6178, 0.8698, 0.7255], ["O", 0.9214, 0.1607, 0.6435], ["Sc", 0.7784, 0.6494, 0.7682], ["O", 0.238, 0.2375, 0.5161], ["Sc", 0.0073, 0.7602, 0.8604], ["Sc", 0.1231, 0.3357, 0.5489], ["O", 0.5185, 0.1757, 0.9498], ["O", 0.808, 0.5553, 0.6528], ["O", 0.0935, 0.6344, 0.4906], ["Sc", 0.8687, 0.9204, 0.9125], ["O", 0.2487, 0.9118, 0.5085], ["O", 0.016, 0.3918, 0.5068], ["Sc", 0.358, 0.1858, 0.829], ["Sc", 0.8646, 0.343, 0.9253], ["Sc", 0.3827, 0.3314, 0.5513], ["O", 0.6836, 0.9532, 0.7773], ["Ta", 0.9449, 0.5712, 0.6227], ["Sc", 0.2985, 0.3036, 0.6599], ["O", 0.0881, 0.4003, 0.925], ["O", 0.1705, 0.1693, 0.6573], ["Ta", 0.7979, 0.1297, 0.6039], ["O", 0.8926, 0.8595, 0.9727], ["Sc", 0.8863, 0.8479, 0.6802], ["Sc", 0.4385, 0.5273, 0.6516], ["O", 0.4093, 0.1622, 0.6742], ["O", 0.1202, 0.7587, 0.8133], ["Sc", 0.578, 0.2103, 0.6841]]}, "definitions": "The barrier for holes is the channel's valence edge less the insulator's, and that for electrons is the insulator's conduction edge less the channel's. By our own rule, the glass's valence edge passes over one filled level for every 20 anions, which in oxides usually puts it 0.2 to 0.7 eV under the highest, and with nitrogen can put it further. Its conduction edge passes over up to as many empty levels that are spread over fewer than ten atoms.", "run_times": ["r²SCAN and HSE06 on the channel's crystal in our DFT code (8 atoms): 279 s on 16 vCPUs (AMD EPYC).", "melt, quench and vibrations of the glass with PET-MAD, 6 runs (104 atoms): 927 to 2,133 s each on 4 vCPUs (AMD EPYC, Intel Xeon).", "r²SCAN relaxation of the glass in our DFT code, 6 runs (104 atoms): 109 to 692 s each on 16 vCPUs (AMD EPYC, Intel Xeon).", "levels of the glass in our DFT code, once with HSE06 and twice with dielectric-dependent PBE0, 6 runs (104 atoms): 247 to 506 s each on 16 vCPUs (AMD EPYC, Intel Xeon).", "melt and quench of the insulator on the channel with PET-MAD, 10 runs (246 atoms): 811 to 1,333 s each on 16 vCPUs (AMD EPYC, Intel Xeon).", "r²SCAN relaxation of the stack in our DFT code, 10 runs (246 atoms): 301 to 502 s each on 16 vCPUs (AMD EPYC)."]}